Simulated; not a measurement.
{"formula": "RuAg2Zn5", "space_group": "I4/mmm", "property": "Bader charges", "method": {"name": "r²SCAN, with Bader's analysis of the density", "program": "our DFT code", "known_error": "In our tests on over 100 crystals, our DFT code's and VASP's mean charges of an element differed by 0.01 e in the median, and by about 0.3 e at most, in perchlorates, where our DFT code's match a calculation with all the electrons."}, "notes": ["A Bader charge is not an oxidation state: in a salt it's usually smaller, and in an alloy it also counts how the atoms share the space.", "Our own script averages the atoms' charges, and gives any maximum of the density on a bond between two like atoms of a non-metal or metalloid to those atoms.", "Electrons between the atoms, as in an electride, count as an atom's unless the density has a maximum there."], "structure": {"cell": {"a": 3.907, "c": 15.199}, "sites": [["Ru", "2a", 0, 0, 0], ["Ag", "4e", 0, 0, 0.2407], ["Zn", "2b", 0, 0, 0.5], ["Zn", "8g", 0, 0.5, 0.1172]], "relaxed_in": "r²SCAN", "starting_structure": "a calculated one from the Alexandria database"}, "values": {"mean_charges_e": {"Ru": -0.57, "Ag": -0.23, "Zn": 0.2}, "mean_basin_volumes_Å3": {"Ru": 17.7, "Ag": 17.2, "Zn": 12.8}}, "ground_state": {"method": "r²SCAN", "program": "our DFT code", "energy_above_hull_meV_per_atom": 32, "magnetic_order": "none"}, "run_times": {"this_property": ["Our DFT code, r²SCAN single point with Bader charges (8 atoms, 800 k-points): 27 s on 4 vCPUs (AMD EPYC)."]}}